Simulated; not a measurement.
{"formula": "RbLiRe2O8", "space_group": "C2/m", "property": "refractive index and optical absorption", "method": {"name": "r²SCAN by independent particles, moved to HSE06's gap, without excitons, local fields, phonons or spin–orbit coupling", "program": "dft", "known_error": "In our tests on 54 crystals with direct gaps over 1.2 eV, it missed the refractive index measured below the gap by 3% on average, while Abbe numbers were about a quarter too high, and absorption near the edge was often only half the measured."}, "notes": ["If p, d or f levels of Re form a band edge, spin–orbit coupling mixes them, which can brighten a weak or forbidden transition, though not one that parity forbids, and can shrink the spread between polarisations.", "The onsets share the error of HSE06's gap. In our tests on 35 oxides of early transition metals to which it gave over 4 eV, HSE06's gap was always wider than the measured one, mostly an edge of absorption, by 1.0 eV on average.", "The remaining notes are on the crystal's structure and ground state.", "The gap in r²SCAN is typically 20 to 30% too narrow, by our tests."], "caution": "Some of these results are doubtful; see the notes after them.", "values": {"refractive_index_at_long_wavelengths": 1.8, "electronic_permittivity": 3.24, "refractive_index_at_589_nm": 1.84, "refractive_index_at_589_nm_by_polarisation": {"along b": 1.82, "at 4° from c": 1.84, "nearly perpendicular to the bc plane": 1.85}, "birefringence_at_long_wavelengths": 0.033, "birefringence_at_589_nm": 0.035, "abbe_number": 31, "onset_of_direct_absorption_at_1_per_μm_eV": 5.75, "onset_above_band_gap_eV": 0.01, "onset_of_direct_absorption_at_10_per_μm_eV": 5.81, "direct_absorption_at_589_nm_per_μm": 0, "efficiency_of_an_ideal_solar_cell_0.5_μm_thick_by_direct_absorption_percent": 0.0}, "structure": {"cell": {"a": 11.44, "b": 5.557, "c": 7.331, "beta": 116.26}, "sites": [["Rb", "2a", 0, 0, 0], ["Li", "2d", 0, 0.5, 0.5], ["Re", "4i", 0.1947, 0, 0.6629], ["O", "4i", 0.1827, 0, 0.4196], ["O", "4i", 0.356, 0, 0.8392], ["O", "8j", 0.1157, 0.2495, 0.6975]], "relaxed_in": "r²SCAN", "starting_structure": "a calculated one from the Alexandria database"}, "ground_state": {"method": "r²SCAN", "program": "dft", "energy_above_hull_meV_per_atom": 48, "magnetic_order": "none"}, "notes_on_the_results": {"notes": ["Every transition is moved up by 1.08 eV, which makes the least direct gap 5.75 eV, as in HSE06. That is also its band gap, to within 0.02 eV.", "The transition across r²SCAN's least direct gap, at Γ, is weak: its Kane energy 2|p|²/m is 0.63 eV, as a mean over polarisations. The first transition at that point whose mean Kane energy is 1 eV or more lies 0.23 eV higher. But absorption is strong just above that gap, so the transition across the least direct gap doesn't describe the edge.", "Some polarisation reaches 1 per μm at 5.75 eV, and at 5.87 eV all of them do, a spread of 0.12 eV. The first polarisation lies along b and the last at 5° from c, 90° apart.", "Up to 13 eV, the mean ε₂, smoothed by 0.1 eV, has 5 peaks, of which the lowest in energy and the most prominent are 7.3 at 6.3 eV, 4.3 at 8.4 eV, 5.2 at 10.2 eV and 3.2 at 11.9 eV."]}, "run_times": {"this_property": ["HSE06 single point with band energies (12 atoms, 30 k-points, bands at 7 k-points): 25 s on 16 vCPUs (Intel Xeon).", "r²SCAN single point with independent-particle optics (12 atoms, 100 k-points, 98 bands, k·p interpolation between the k-points): 74 s on 4 vCPUs (Intel Xeon).", "r²SCAN single point with independent-particle optics (12 atoms, 100 k-points, 1 k-point for the optics, 36 empty bands): 27 s on 4 vCPUs (Intel Xeon).", "Together these used 13 vCPU-minutes."]}}